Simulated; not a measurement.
{"formula": "Ca2ZnP2", "space_group": "P2_1/c", "property": "Bader charges", "method": {"name": "r²SCAN, with Bader's analysis of the density", "program": "our DFT code", "known_error": "In our tests on over 100 crystals, our DFT code's and VASP's mean charges of an element differed by 0.01 e in the median, and by about 0.3 e at most, in perchlorates, where our DFT code's match a calculation with all the electrons."}, "notes": ["Sites are numbered by element in the order of the structure's list, and are given only where an element's atoms differ by 0.05 e or more.", "A Bader charge is not an oxidation state: in a salt it's usually smaller, and in an alloy it also counts how the atoms share the space.", "Our own script averages the atoms' charges, and gives any maximum of the density on a bond between two like atoms of a non-metal or metalloid to those atoms.", "The remaining notes are on the crystal's structure and ground state.", "The gap in r²SCAN is typically 20 to 30% too narrow, by our tests."], "values": {"mean_charges_e": {"Ca": 1.44, "Zn": 0.45, "P": -1.66}, "charges_of_unlike_sites_e": {"P1": -1.82, "P2": -1.5}, "mean_basin_volumes_Å3": {"Ca": 14.2, "Zn": 14.4, "P": 33.4}}, "structure": {"cell": {"a": 8.564, "b": 7.24, "c": 7.089, "beta": 94.09}, "sites": [["Ca", "4e", 0.0855, 0.2397, 0.0157], ["Ca", "4e", 0.3433, 0.6921, 0.974], ["Zn", "4e", 0.3772, 0.0899, 0.8351], ["P", "4e", 0.1355, 0.5635, 0.2484], ["P", "4e", 0.3923, 0.1043, 0.2039]], "relaxed_in": "r²SCAN", "starting_structure": "a calculated one from the Alexandria database"}, "ground_state": {"method": "r²SCAN", "program": "our DFT code", "energy_above_hull_meV_per_atom": 30, "magnetic_order": "none"}, "notes_on_the_results": {"notes": ["The remaining notes are on the crystal's structure and ground state.", "The crystal lies 30 meV per atom above another structure of this formula, one built by analogy with a form of Ca₂CdP₂, in space group Cmc2_1."]}, "run_times": {"this_property": ["Our DFT code, r²SCAN single point with Bader charges (20 atoms, 96 k-points): 11 s on 16 vCPUs (AMD EPYC)."]}}